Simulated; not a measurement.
{"formula": "Ca2PdCu2", "space_group": "Immm", "property": "orbital make-up of the electronic states", "method": {"name": "r²SCAN, with Löwdin's projections of the states", "program": "our DFT code", "known_error": "In our tests on 61 crystals, our DFT code and VASP agreed within 0.05 eV on a centre and 1 point on a share nine times in ten, but another choice of orbitals often changes a share by 10 to 60% of itself, and typically moves a centre by 0.1 eV, or by 0.3 for an early metal's d and 0.7 for a metal's p."}, "notes": ["Our DFT code projects the states on free atoms' orbitals, made orthogonal by Löwdin's method, and our own script averages over energy, so counts and shares are approximate.", "A shell's centre is the mean energy of the middle 80% of its filled states, over all its element's atoms, and its marks are the means around their 10% and 90% points. Its count includes its share of the bonds, so a formally empty shell has one too.", "Energies are from the Fermi level, and states are counted down to −12 eV. A shell may have gaps between its marks, so its centre is a mean and needn't be a level. Weight in a distant band can pull a mark far out, and the centre too.", "Densities of states are of both spins, and are converged to about 5%, except beside narrow peaks and in dips. Those at the Fermi level are averaged over about 0.1 eV, so beside a steep edge they take in its tail.", "The empty d shell of Ca is projected on for the shares, and not for the counts.", "The d shell of Ca is wide enough to take in part of the neighbours' states, so its weight at the Fermi level can be too high."], "caution": "Some of these results are doubtful; see the notes after them.", "values": {"filled_shells": {"Pd 4d": {"electrons_per_atom": 9.6, "centre_eV": -3.04, "lower_mark_eV": -4.1, "upper_mark_eV": -1.9}, "Cu 3d": {"electrons_per_atom": 9.8, "centre_eV": -3.02, "lower_mark_eV": -3.9, "upper_mark_eV": -2.1}}, "states_at_the_fermi_level_per_eV_per_atom": 0.43, "mean_states_per_eV_per_atom_in_ranges_from_the_fermi_level": {"−1.5 to 0 eV": 0.4, "−0.3 to 0 eV": 0.38, "0 to 0.3 eV": 0.53, "0 to 1.5 eV": 0.55}, "shares_at_the_fermi_level_percent": {"Ca 3d": 35, "Pd 4d": 7, "Cu 3d": 7, "the rest": 51}, "states_at_the_fermi_level_per_eV_per_atom_of_its_element": {"Ca 3d": 0.37, "Pd 4d": 0.16, "Cu 3d": 0.074}}, "structure": {"cell": {"a": 4.531, "b": 5.016, "c": 8.817}, "sites": [["Ca", "4i", 0, 0, 0.3076], ["Pd", "2b", 0, 0.5, 0.5], ["Cu", "4g", 0, 0.2536, 0]], "relaxed_in": "r²SCAN", "starting_structure": "a calculated one from the Alexandria database"}, "ground_state": {"method": "r²SCAN", "program": "our DFT code", "energy_above_hull_meV_per_atom": 34, "magnetic_order": "none"}, "notes_on_the_results": {"notes": ["Within 1.5 eV of the Fermi level the density of states, per eV and atom and averaged over about 0.1 eV, is highest (0.63) at −1.45 eV. Within 1.5 eV of the Fermi level it is lowest (0.32) at −1.10 eV.", "The rest of the states lies in shells that aren't named, such as most elements' outer s, or in no orbital, as between the atoms. At the Fermi level it is so large that the named shells are a poor description. Most metals' empty p shells aren't projected on, so their neighbours' counts and shares take in part of that weight."]}, "run_times": {"this_property": ["Our DFT code, r²SCAN single point with density of states, 2 runs (5 atoms, 9×9×9 k-mesh, 16×16×16 k-mesh for the density of states): 16 to 20 s each on 16 vCPUs (AMD EPYC).", "Of these, the runs added for the analysis of the shells (methods run: r²SCAN) used 4.3 vCPU-minutes.", "Of these, the runs added for the analysis of the Fermi level (methods run: r²SCAN) used 5.3 vCPU-minutes.", "A calculation may also rest on runs that weren't added for it."]}}